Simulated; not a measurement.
{"series": "recombinative desorption, as the cover of the other sites changes (reaction: H* + H* → H₂(g); crystal: Ge; face: (001)-2×1; at facing atoms of two dimer rows (Ge–H and Sn–H))", "what_changes": "the cover of the other sites", "about": "These values are gathered from the members' own records, and the series may have further members that aren't given here. A pair of members is compared in the methods that have both. The methods disagree on it if two put it in opposite orders, each by more than any stated margin, and it's otherwise too close to tell if one is within that margin. Signs are counted likewise. A percentage is null where the mean size is within the margin. Agreement between methods doesn't show that they're right.", "quantities": [{"quantity": "the barrier from the lowest earlier minimum on the surface to the saddle, in eV", "methods_and_checks": [{"for": ["H"], "about": "Plane-wave PAW DFT on slabs in the DFT code, with no zero-point terms. A learned potential proposed the structures, r²SCAN+rVV10 converged them, and any other method is a single point on those. This sort of step missed our check against measurements. Against 6 measured barriers to the desorption of H₂ from Si, Ge and diamond, and of HCl and HBr from Ge, with zero-point terms added and the lowest of our mechanisms for each, r²SCAN+rVV10 was off by 0.33 eV on average (15% of their mean size), and too high in 4. On the same structures the error was 0.34 eV (15%) in HSE06-D3(BJ), 0.43 eV (19%) in rev-vdW-DF2, 0.49 eV (21%) in RPBE. Of 8 differences over 0.3 eV between those cases, r²SCAN+rVV10 had the right sign in 8, and was off by 0.63 eV (39%) on average. Most of the references rest on desorption peaks with an assumed prefactor, and are uncertain by about 15%. The largest misses, on diamond, are each for one mechanism. RPBE has no dispersion term, so can put a state that dispersion binds, as it does a large adsorbed molecule, far too high. The methods' agreement is therefore also counted without it. A value “on a cluster” is a hybrid's on the slab, corrected to the named method on a cluster that is cut from it, and so isn't independent of that hybrid's."}, {"for": ["none"], "about": "Plane-wave PAW DFT on slabs in the DFT code, with no zero-point terms. A learned potential proposed the structures, r²SCAN+rVV10 converged them, and any other method is a single point on those. This sort of step missed our check against measurements. Against 6 measured barriers to the desorption of H₂ from Si, Ge and diamond, and of HCl and HBr from Ge, with zero-point terms added and the lowest of our mechanisms for each, r²SCAN+rVV10 was off by 0.33 eV on average (15% of their mean size), and too high in 4. On the same structures the error was 0.34 eV (15%) in HSE06-D3(BJ), 0.43 eV (19%) in rev-vdW-DF2, 0.49 eV (21%) in RPBE. Of 8 differences over 0.3 eV between those cases, r²SCAN+rVV10 had the right sign in 8, and was off by 0.63 eV (39%) on average. Most of the references rest on desorption peaks with an assumed prefactor, and are uncertain by about 15%. The largest misses, on diamond, are each for one mechanism. RPBE has no dispersion term, so can put a state that dispersion binds, as it does a large adsorbed molecule, far too high. The methods' agreement is therefore also counted without it."}], "members": [{"member": "H", "r²SCAN+rVV10": 1.68, "HSE06-D3(BJ)": 1.8, "rev-vdW-DF2": 1.33, "RPBE": 1.4, "ωB97M-V on a cluster": 2.29}, {"member": "none", "r²SCAN+rVV10": 1.5, "HSE06-D3(BJ)": 1.59, "rev-vdW-DF2": 1.2, "RPBE": 1.27}], "agreement": {"margin": 0.03, "all methods but RPBE and ωB97M-V on a cluster": {"on_each_member's_sign": {"agree": 2, "disagree": 0}, "on_each_pair's_order": {"agree": 1, "disagree": 0}}, "all methods": {"on_each_member's_sign": {"agree": 2, "disagree": 0}, "on_each_pair's_order": {"agree": 1, "disagree": 0}}, "HSE06-D3(BJ) against r²SCAN+rVV10": {"on_each_member's_sign": {"agree": 2, "disagree": 0}, "on_each_pair's_order": {"agree": 1, "disagree": 0}, "mean_difference": 0.105, "mean_absolute_difference_as_percent_of_the_mean_size": 6.6, "mean_absolute_difference_in_changes_between_members_as_percent_of_their_mean_size": 16.7}, "rev-vdW-DF2 against r²SCAN+rVV10": {"on_each_member's_sign": {"agree": 2, "disagree": 0}, "on_each_pair's_order": {"agree": 1, "disagree": 0}, "mean_difference": -0.325, "mean_absolute_difference_as_percent_of_the_mean_size": 20.4, "mean_absolute_difference_in_changes_between_members_as_percent_of_their_mean_size": 27.8}, "RPBE against r²SCAN+rVV10": {"on_each_member's_sign": {"agree": 2, "disagree": 0}, "on_each_pair's_order": {"agree": 1, "disagree": 0}, "mean_difference": -0.255, "mean_absolute_difference_as_percent_of_the_mean_size": 16.0, "mean_absolute_difference_in_changes_between_members_as_percent_of_their_mean_size": 27.8}}}, {"quantity": "the largest rise on the whole way from the reactants to the products, any desorption included, in eV", "methods_and_checks": [{"for": ["H"], "about": "Plane-wave PAW DFT on slabs in the DFT code, with no zero-point terms. A learned potential proposed the structures, r²SCAN+rVV10 converged them, and any other method is a single point on those. This sort of step missed our check against measurements. Against 6 measured barriers to the desorption of H₂ from Si, Ge and diamond, and of HCl and HBr from Ge, with zero-point terms added and the lowest of our mechanisms for each, r²SCAN+rVV10 was off by 0.33 eV on average (15% of their mean size), and too high in 4. On the same structures the error was 0.34 eV (15%) in HSE06-D3(BJ), 0.43 eV (19%) in rev-vdW-DF2, 0.49 eV (21%) in RPBE. Of 8 differences over 0.3 eV between those cases, r²SCAN+rVV10 had the right sign in 8, and was off by 0.63 eV (39%) on average. Most of the references rest on desorption peaks with an assumed prefactor, and are uncertain by about 15%. The largest misses, on diamond, are each for one mechanism. RPBE has no dispersion term, so can put a state that dispersion binds, as it does a large adsorbed molecule, far too high. The methods' agreement is therefore also counted without it. A value “on a cluster” is a hybrid's on the slab, corrected to the named method on a cluster that is cut from it, and so isn't independent of that hybrid's."}, {"for": ["none"], "about": "Plane-wave PAW DFT on slabs in the DFT code, with no zero-point terms. A learned potential proposed the structures, r²SCAN+rVV10 converged them, and any other method is a single point on those. This sort of step missed our check against measurements. Against 6 measured barriers to the desorption of H₂ from Si, Ge and diamond, and of HCl and HBr from Ge, with zero-point terms added and the lowest of our mechanisms for each, r²SCAN+rVV10 was off by 0.33 eV on average (15% of their mean size), and too high in 4. On the same structures the error was 0.34 eV (15%) in HSE06-D3(BJ), 0.43 eV (19%) in rev-vdW-DF2, 0.49 eV (21%) in RPBE. Of 8 differences over 0.3 eV between those cases, r²SCAN+rVV10 had the right sign in 8, and was off by 0.63 eV (39%) on average. Most of the references rest on desorption peaks with an assumed prefactor, and are uncertain by about 15%. The largest misses, on diamond, are each for one mechanism. RPBE has no dispersion term, so can put a state that dispersion binds, as it does a large adsorbed molecule, far too high. The methods' agreement is therefore also counted without it."}], "members": [{"member": "H", "r²SCAN+rVV10": 1.68, "HSE06-D3(BJ)": 1.8, "rev-vdW-DF2": 1.33, "RPBE": 1.4, "ωB97M-V on a cluster": 2.29}, {"member": "none", "r²SCAN+rVV10": 1.5, "HSE06-D3(BJ)": 1.59, "rev-vdW-DF2": 1.2, "RPBE": 1.27}], "agreement": {"margin": 0.03, "all methods but RPBE and ωB97M-V on a cluster": {"on_each_member's_sign": {"agree": 2, "disagree": 0}, "on_each_pair's_order": {"agree": 1, "disagree": 0}}, "all methods": {"on_each_member's_sign": {"agree": 2, "disagree": 0}, "on_each_pair's_order": {"agree": 1, "disagree": 0}}, "HSE06-D3(BJ) against r²SCAN+rVV10": {"on_each_member's_sign": {"agree": 2, "disagree": 0}, "on_each_pair's_order": {"agree": 1, "disagree": 0}, "mean_difference": 0.105, "mean_absolute_difference_as_percent_of_the_mean_size": 6.6, "mean_absolute_difference_in_changes_between_members_as_percent_of_their_mean_size": 16.7}, "rev-vdW-DF2 against r²SCAN+rVV10": {"on_each_member's_sign": {"agree": 2, "disagree": 0}, "on_each_pair's_order": {"agree": 1, "disagree": 0}, "mean_difference": -0.325, "mean_absolute_difference_as_percent_of_the_mean_size": 20.4, "mean_absolute_difference_in_changes_between_members_as_percent_of_their_mean_size": 27.8}, "RPBE against r²SCAN+rVV10": {"on_each_member's_sign": {"agree": 2, "disagree": 0}, "on_each_pair's_order": {"agree": 1, "disagree": 0}, "mean_difference": -0.255, "mean_absolute_difference_as_percent_of_the_mean_size": 16.0, "mean_absolute_difference_in_changes_between_members_as_percent_of_their_mean_size": 27.8}}}, {"quantity": "the reaction energy, in eV", "methods_and_checks": [{"for": ["H"], "about": "Plane-wave PAW DFT on slabs in the DFT code, with no zero-point terms. A learned potential proposed the structures, r²SCAN+rVV10 converged them, and any other method is a single point on those. This sort of step missed our check against measurements. Against 6 measured barriers to the desorption of H₂ from Si, Ge and diamond, and of HCl and HBr from Ge, with zero-point terms added and the lowest of our mechanisms for each, r²SCAN+rVV10 was off by 0.33 eV on average (15% of their mean size), and too high in 4. On the same structures the error was 0.34 eV (15%) in HSE06-D3(BJ), 0.43 eV (19%) in rev-vdW-DF2, 0.49 eV (21%) in RPBE. Of 8 differences over 0.3 eV between those cases, r²SCAN+rVV10 had the right sign in 8, and was off by 0.63 eV (39%) on average. Most of the references rest on desorption peaks with an assumed prefactor, and are uncertain by about 15%. The largest misses, on diamond, are each for one mechanism. RPBE has no dispersion term, so can put a state that dispersion binds, as it does a large adsorbed molecule, far too high. The methods' agreement is therefore also counted without it. A value “on a cluster” is a hybrid's on the slab, corrected to the named method on a cluster that is cut from it, and so isn't independent of that hybrid's."}, {"for": ["none"], "about": "Plane-wave PAW DFT on slabs in the DFT code, with no zero-point terms. A learned potential proposed the structures, r²SCAN+rVV10 converged them, and any other method is a single point on those. This sort of step missed our check against measurements. Against 6 measured barriers to the desorption of H₂ from Si, Ge and diamond, and of HCl and HBr from Ge, with zero-point terms added and the lowest of our mechanisms for each, r²SCAN+rVV10 was off by 0.33 eV on average (15% of their mean size), and too high in 4. On the same structures the error was 0.34 eV (15%) in HSE06-D3(BJ), 0.43 eV (19%) in rev-vdW-DF2, 0.49 eV (21%) in RPBE. Of 8 differences over 0.3 eV between those cases, r²SCAN+rVV10 had the right sign in 8, and was off by 0.63 eV (39%) on average. Most of the references rest on desorption peaks with an assumed prefactor, and are uncertain by about 15%. The largest misses, on diamond, are each for one mechanism. RPBE has no dispersion term, so can put a state that dispersion binds, as it does a large adsorbed molecule, far too high. The methods' agreement is therefore also counted without it."}], "members": [{"member": "H", "r²SCAN+rVV10": 1.34, "HSE06-D3(BJ)": 1.42, "rev-vdW-DF2": 1.13, "RPBE": 1.0}, {"member": "none", "r²SCAN+rVV10": 0.48, "HSE06-D3(BJ)": 0.42, "rev-vdW-DF2": 0.15, "RPBE": -0.01}], "agreement": {"margin": 0.03, "all methods but RPBE": {"on_each_member's_sign": {"agree": 2, "disagree": 0}, "on_each_pair's_order": {"agree": 1, "disagree": 0}}, "all methods": {"on_each_member's_sign": {"agree": 1, "disagree": 0, "too_close_to_tell": 1}, "on_each_pair's_order": {"agree": 1, "disagree": 0}}, "HSE06-D3(BJ) against r²SCAN+rVV10": {"on_each_member's_sign": {"agree": 2, "disagree": 0}, "on_each_pair's_order": {"agree": 1, "disagree": 0}, "mean_difference": 0.01, "mean_absolute_difference_as_percent_of_the_mean_size": 7.7, "mean_absolute_difference_in_changes_between_members_as_percent_of_their_mean_size": 16.3}, "rev-vdW-DF2 against r²SCAN+rVV10": {"on_each_member's_sign": {"agree": 2, "disagree": 0}, "on_each_pair's_order": {"agree": 1, "disagree": 0}, "mean_difference": -0.27, "mean_absolute_difference_as_percent_of_the_mean_size": 29.7, "mean_absolute_difference_in_changes_between_members_as_percent_of_their_mean_size": 14.0}, "RPBE against r²SCAN+rVV10": {"on_each_member's_sign": {"agree": 1, "disagree": 0, "too_close_to_tell": 1}, "on_each_pair's_order": {"agree": 1, "disagree": 0}, "mean_difference": -0.415, "mean_absolute_difference_as_percent_of_the_mean_size": 45.6, "mean_absolute_difference_in_changes_between_members_as_percent_of_their_mean_size": 17.4}}}]}